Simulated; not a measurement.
{"formula": "ThGe2", "space_group": "Cmcm", "property": "plasma frequency and Fermi velocity", "method": {"name": "r²SCAN", "program": "The DFT code and BoltzTraP2 26.3.1", "known_error": "In our tests on 28 metals, its plasma frequencies missed the measured ones by 13% in the median and were mostly too high, most of all in the magnets Fe and FeSn, at 1.7 and 2.6 times the measured."}, "notes": ["BoltzTraP2 interpolated the bands from 1714 irreducible k-points. The sums over the Fermi surface are at 300 K, without spin–orbit coupling. The plasma frequency is Drude's, unscreened. All electrons are taken to have one mean free path λ, which isn't calculated. Correlations that make electrons heavier are left out.", "The remaining notes are on the crystal's structure and ground state.", "A real form can lie above another if it is made at high pressure or temperature. DFT can also misrank two forms, as r²SCAN puts rutile above anatase, and hcp Co above bcc."], "structure": {"cell": {"a": 4.144, "b": 17.15, "c": 3.982}, "sites": [["Th", "4c", 0, 0.1096, 0.25], ["Ge", "4c", 0, 0.4538, 0.25], ["Ge", "4c", 0, 0.7489, 0.25]], "relaxed_in": "r²SCAN", "starting_structure": "a calculated one from the Materials Project"}, "values": {"plasma_frequency_eV": 3.32, "rms_fermi_velocity_1e5_m_per_s": 5.28, "resistivity_times_mean_free_path_1e-16_ohm_m2": 25.9, "lowest_plasma_frequency_eV": 2.05, "highest_plasma_frequency_eV": 3.99, "resistivity_times_mean_free_path_along_best_axis_1e-16_ohm_m2": 18.1, "resistivity_times_mean_free_path_along_worst_axis_1e-16_ohm_m2": 56.5}, "ground_state": {"method": "r²SCAN", "program": "dft", "energy_above_hull_meV_per_atom": 23, "magnetic_order": "none"}, "notes_on_the_results": {"notes": ["The plasma frequency is 3.99 eV along c, 3.60 along a and 2.05 along b, with a root mean square of 3.32. On their own k-mesh, these sums have 0.36 states per eV and atom at the Fermi level.", "The resistivity times λ is 18.1 × 10⁻¹⁶ Ω m² along c, 23.3 along a and 56.5 along b, with a harmonic mean of 25.9.", "The remaining notes are on the crystal's structure and ground state.", "The crystal lies 23 meV per atom above another structure of this formula, one from the Materials Project in space group Cmmm."]}, "run_times": {"this_property": ["r²SCAN single point with band energies (6 atoms, 320 k-points, bands at 102 k-points): 19 s on 4 vCPUs (AMD EPYC).", "r²SCAN single point with band energies, 6 runs (6 atoms, 320 k-points): from 12 s (bands at 258 k-points) to 22 s (bands at 1,714 k-points) on 16 vCPUs (AMD EPYC), summing to 96 s.", "BoltzTraP2, band interpolation and Boltzmann transport, 4 runs (6 atoms, 5 bands): from 4 s (102 irreducible k-points) to 15 s (1,714 irreducible k-points) on 4 vCPUs (Intel Xeon), summing to 29 s.", "Together these used 29 vCPU-minutes."]}}